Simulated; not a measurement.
{"formula": "RbTi2(PO4)3", "space_group": "R-3c", "property": "the elastic constants, and the bulk, shear and Young's moduli", "method": {"name": "small strains, starting from the crystal as relaxed in rVV10", "program": "VASP 6.6.1", "run_in": "rVV10", "as_run": ["VASP strained the relaxed crystal, in rVV10."], "by_quantity": ["bulk modulus: rVV10, Hill's mean"], "in_general": "The cell is strained slightly along each independent direction, its atoms are relaxed, and the elastic constants are read from the stresses, in the ground state's own method and magnetic order. The moduli are Hill's means for a dense polycrystal at 0 K. They say how a perfect crystal gives at first, and nothing of when it yields or breaks. Our DFT code, VASP or ABINIT gives the forces and stresses, and our own scripts fit the constants to them. Outside our DFT code they also relax the atoms, and they correct VASP's stress for its cutoff."}, "notes": ["VASP strained the relaxed crystal, in rVV10."], "structure": {"cell": {"a": 8.407, "c": 23.879}, "sites": [["Rb", "6b", 0, 0, 0], ["Ti", "12c", 0, 0, 0.151], ["P", "18e", 0.2791, 0, 0.25], ["O", "36f", 0.0316, 0.2007, 0.8981], ["O", "36f", 0.0672, 0.2132, 0.1993]], "relaxed_in": "rVV10", "starting_structure": "a measured one from the Crystallography Open Database"}, "values": {"bulk_modulus_in_GPa": 116, "shear_modulus_in_GPa": 56, "Young's_modulus_in_GPa": 146}, "notes_on_the_results": {"notes": ["Elastic constants in GPa (atoms relaxed under strains of about 1%, x along a and y in the plane of a and b): C₁₁ = 161, C₁₂ = 66.2, C₁₃ = 99.2, C₃₃ = 219, C₄₄ = 78.6, C₁₄ = −11.0.", "A polycrystal, by Hill's mean: bulk modulus 116 GPa, shear modulus 56.4 GPa, Young's modulus 146 GPa, Poisson's ratio 0.29."]}, "run_times": {"this_calculation": ["The learned potential PET-OMat, finite-difference Hessian to precondition DFT's relaxation, 5 runs (36 atoms): 9 to 11 s each on 4 vCPUs (AMD EPYC), summing to 53 s.", "VASP, rVV10 relaxation in a fixed cell for the elastic constants, 5 runs (36 atoms, 50 k-points): from 11 min (2 steps) to 32 min (7 steps) on 32 vCPUs, summing to 1.8 h.", "Together these used 58 vCPU-hours."]}}